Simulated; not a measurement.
{"formula": "LaB5O9", "space_group": "P2_1/c", "property": "effective masses", "method": {"name": "r²SCAN without spin–orbit coupling or phonons, as the bare bands' conductivity masses, averaged over each edge's carriers at 300 K", "program": "The DFT code and BoltzTraP2 26.3.1"}, "notes": ["A carrier's mass is the harmonic mean over directions.", "The distance to the next band is the least at one k-point, among the states within 0.1 eV of the edge.", "Values are capped at 50 mₑ. A heavier mass is only rough, and the interpolation's noise can make it far too light.", "Coordinates of k are in the reciprocal axes of the conventional cell.", "The remaining notes are on the crystal's structure and ground state.", "The gap in r²SCAN is typically 20 to 30% too narrow, by our tests."], "caution": "Some of these results are doubtful; see the notes after them.", "values": {"electron_mass_mₑ": "over 50", "electron_masses_by_direction_mₑ": {"at 10° from c": "over 50", "at 10° from the normal to the bc plane": "over 50", "along b": "over 50"}, "electron_density_of_states_mass_mₑ": "over 50", "conduction_bottom_at": "Γ", "distance_to_the_next_conduction_band_eV": 0.0, "hole_mass_mₑ": 8.2, "hole_masses_by_direction_mₑ": {"at 5° from a": 4.7, "at 5° from the normal to the ab plane": 12, "along b": 14}, "hole_density_of_states_mass_mₑ": 11, "effective_density_of_valence_states_at_300_K_per_cm3": 8.9e+20, "valence_top_at": "near k = (0.41, 0, 0.29)", "distance_to_the_next_valence_band_eV": 0.0}, "structure": {"cell": {"a": 6.45, "b": 11.719, "c": 8.182, "beta": 105.12}, "sites": [["La", "4e", 0.2494, 0.1742, 0.3582], ["B", "4e", 0.1457, 0.0351, 0.7447], ["B", "4e", 0.1886, 0.6299, 0.9083], ["B", "4e", 0.2262, 0.7482, 0.1695], ["B", "4e", 0.2889, 0.0539, 0.0446], ["B", "4e", 0.4821, 0.5983, 0.7738], ["O", "4e", 0.0674, 0.5254, 0.8386], ["O", "4e", 0.1115, 0.7222, 0.7823], ["O", "4e", 0.1379, 0.6601, 0.0659], ["O", "4e", 0.2194, 0.5137, 0.4025], ["O", "4e", 0.2402, 0.1663, 0.0466], ["O", "4e", 0.2792, 0.0999, 0.6758], ["O", "4e", 0.4011, 0.0095, 0.1973], ["O", "4e", 0.4127, 0.699, 0.6629], ["O", "4e", 0.4161, 0.6127, 0.9302]], "relaxed_in": "r²SCAN", "starting_structure": "a measured one from the Crystallography Open Database"}, "ground_state": {"method": "r²SCAN", "program": "dft", "energy_above_hull_meV_per_atom": 0, "magnetic_order": "none"}, "notes_on_the_results": {"notes": ["Electrons, whose edge lies at Γ: 160 mₑ at 10° from c, 430 at 10° from the normal to the bc plane and 450 along b, with a harmonic mean of 280. Their density-of-states mass, with all bands and valleys, is 57 mₑ. At the edge's own wavevector, the next band lies 0.01 eV higher. Among the states within 0.1 eV of the edge, that vertical distance falls to zero.", "HSE06 puts the conduction bottom at zone-boundary point k = (0.5, 0, 0), so the electrons' masses may differ from these.", "With spin–orbit coupling the conduction bottom is at a point near k = (0.17, 0, 0), so the electrons' masses may differ from these.", "A check of the slopes at some points suggests that the interpolation makes the electrons about 8% too heavy."], "on_the_method": {"known_error": "We have no test on bands as narrow as its electrons' and holes', whose masses depend strongly on the functional, and whose real carriers often hop as small polarons."}}, "run_times": {"this_property": ["r²SCAN single point with band energies, 6 runs (60 atoms, 20 k-points): from 10 s (bands at 1 k-point) to 2.0 min (bands at 320 k-points) on 16 vCPUs (AMD EPYC), summing to 6.9 min.", "BoltzTraP2, band interpolation and Boltzmann transport (60 atoms, 36 bands, 417 irreducible k-points): 8 s on 4 vCPUs (Intel Xeon).", "Together these used 1.8 vCPU-hours."]}}